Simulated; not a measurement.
{"formula": "ScPd6Au2", "space_group": "P4_2/mnm", "property": "relaxed structure and formation energy", "method": {"name": "r²SCAN", "program": "dft", "known_error": "On alloys and other crystals with few anions or none in our tests, it missed measured formation enthalpies by 0.05 eV per atom and volumes by 1.5% on average. Its competing phases and elements may have used any of our builds. Put on one zero, their energies agreed within 0.13 meV per atom in nine of ten, but about one magnetic run in fifty ended in another state."}, "notes": ["A learned potential took the relaxation's first steps, and DFT finished it. No distortion of lower symmetry was looked for, except any that an order of spins or orbitals brings, so the crystal may be unstable against one.", "The values with spin–orbit coupling rest on a further run, with no atom moved. All the others leave it out.", "The hull is built from a list of measured and predicted phases of these elements, in the same method. Most of those were relaxed by a learned potential and then loosely by DFT, which in a few left the potential's cell as it was.", "In our tests the cohesive energies of 22 transition metals missed by 0.4 eV per atom on average, and a compound carries its elements' errors in proportion.", "The states at the Fermi level are averaged over about 0.1 eV.", "A label such as Pd1 counts that element's sites, in the structure's order.", "The formation energy is relative to hcp Sc (ferromagnetic in r²SCAN, unlike the real metal; the moments lower that metal by about 40 meV per Sc atom), fcc Pd (ferromagnetic in r²SCAN, unlike the real metal; the moments lower that metal by about 10 meV per Pd atom) and fcc Au.", "Our list of phases has no other structure of this formula, so none was compared."], "values": {"formation_energy_eV_per_atom": -0.469, "energy_above_hull_meV_per_atom": 0, "cohesive_energy_eV_per_atom": 4.41, "band_gap_eV": 0.0, "states_at_fermi_level_per_eV_per_atom": 0.46, "unenhanced_sommerfeld_coefficient_mJ_per_K2_per_mol_of_atoms": 1.08, "density_g_per_cm3": 12.58, "volume_Å3_per_atom": 15.8, "magnetic_order": "none", "formation_energy_with_spin_orbit_eV_per_atom": -0.474, "band_gap_with_spin_orbit_eV": 0.0, "states_at_fermi_level_with_spin_orbit_per_eV_per_atom": 0.47, "dimensions_of_bonding": 3, "is_polar": false, "nearest_neighbours_Å": {"Pd–Au": 2.78, "Sc–Pd": 2.78}, "neighbours": {"Sc": "8 Pd (4 at 2.78 and 4 at 2.79 Å) and 4 Au at 2.87 Å [cuboctahedron]", "Pd1": "2 Sc at 2.79 Å, 6 Pd (2 at 2.80 and 4 at 2.84 Å) and 4 Au (2 at 2.80 and 2 at 2.82 Å) [cuboctahedron]", "Pd2": "3 Au (1 at 2.78 and 2 at 2.81 Å), 1 Sc at 2.78 Å and 8 Pd (1 at 2.80, 1 at 2.81 and 6 at 2.84 Å) [cuboctahedron]", "Au": "10 Pd at 2.78 to 2.82 Å and 2 Sc at 2.87 Å [cuboctahedron]"}, "lowest_mixture_of_other_formulas": [{"formula": "ScPd5Au2", "space_group": "Pbam", "share_of_atoms": 0.711, "formation_energy_eV_per_atom": -0.51, "structure_is_from": "OQMD"}, {"formula": "ScPd8", "space_group": "I4/mmm", "share_of_atoms": 0.2, "formation_energy_eV_per_atom": -0.417, "structure_is_from": "Alexandria"}, {"formula": "PdAu", "space_group": "I4_1/amd", "share_of_atoms": 0.089, "formation_energy_eV_per_atom": -0.111, "structure_is_from": "our own calculations"}], "energy_above_that_mixture_meV_per_atom": -13}, "structure": {"cell": {"a": 8.371, "c": 4.059}, "sites": [["Sc", "2a", 0, 0, 0], ["Pd", "4f", 0.3377, 0.3377, 0], ["Pd", "8i", 0.0039, 0.3321, 0], ["Au", "4g", 0.3282, 0.6718, 0]], "relaxed_in": "r²SCAN", "before_relaxation": {"source": "a calculated one from the Alexandria database", "space_group": "P4_2/mnm", "cell": {"a": 8.429, "c": 4.119}, "sites": [["Sc", "2a", 0, 0, 0], ["Pd", "4f", 0.3379, 0.3379, 0], ["Pd", "8i", 0.0041, 0.3321, 0], ["Au", "4g", 0.3281, 0.6719, 0]]}}, "notes_on_the_results": {"notes": ["The relaxed crystal is itself among the listed phases, one from Alexandria.", "No lower state came from starting with parallel spins."]}, "run_times": {"relaxation_and_ground_state": ["The learned potential PET-MAD, first guess at the structure, which DFT may not use (18 atoms): 14 s on 4 vCPUs (AMD EPYC).", "r²SCAN single point, 5 runs (18 atoms): from 21 s (108 k-points, light settings) to 39 s (300 k-points) on 4 vCPUs (Intel Xeon), summing to 2.6 min.", "r²SCAN relaxation, 2 runs (18 atoms): 23 s (160 k-points, 6 steps) and 25 s (300 k-points, 4 steps) on 16 vCPUs (Intel Xeon).", "r²SCAN single point with band energies (18 atoms, 160 k-points, bands at 103 k-points): 18 s on 16 vCPUs (Intel Xeon).", "r²SCAN single point with density of states (18 atoms, 64 k-points, 512-point k-mesh for the density of states): 16 s on 16 vCPUs (Intel Xeon).", "r²SCAN+SOC single point with density of states (18 atoms, 64 k-points, 512-point k-mesh for the density of states): 48 s on 16 vCPUs (Intel Xeon).", "Together these used 46 vCPU-minutes."]}}